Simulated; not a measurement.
{"formula": "BaCN2", "space_group": "R-3m", "property": "orbital make-up of the electronic states", "method": {"name": "r²SCAN, with Löwdin's projections of the states", "program": "our DFT code", "known_error": "In our tests on 61 crystals, our DFT code and VASP agreed within 0.05 eV on a centre and 1 point on a share nine times in ten, but another choice of orbitals often changes a share by 10 to 60% of itself, and typically moves a centre by 0.1 eV, or by 0.3 for an early metal's d and 0.7 for a metal's p."}, "notes": ["Our DFT code projects the states on free atoms' orbitals, made orthogonal by Löwdin's method, and our own script averages over energy, so counts and shares are approximate.", "A shell's centre is the mean energy of the middle 80% of its filled states, over all its element's atoms, and its marks are the means around their 10% and 90% points. Its count includes its share of the bonds, so a formally empty shell has one too.", "What a shell has below the lowest energy that is counted, as in the 2s bands of N, O and F, is left out, so its count can be short.", "Energies are from the valence-band top, and states are counted down to −12 eV, or −17 for Ba 5p. A shell may have gaps between its marks, so its centre is a mean and needn't be a level. Weight in a distant band can pull a mark far out, and the centre too.", "The shares of the highest filled and the lowest empty state are means over any states that are degenerate with them. Those within 0.3 eV can differ, since a flatter band nearby can outweigh that state.", "The empty d shell of Ba is projected on for the shares, and not for the counts.", "The d shell of Ba is wide enough to take in part of the neighbours' states, so its weight in the filled states can be too high.", "These states are calculated without spin–orbit coupling, which would split Ba 5p.", "The remaining notes are on the crystal's structure and ground state.", "The gap in r²SCAN is typically 20 to 30% too narrow, by our tests."], "caution": "Some of these results are doubtful; see the notes after them.", "values": {"filled_shells": {"Ba 5p": {"electrons_per_atom": 6.0, "centre_eV": -11.5, "lower_mark_eV": -11.7, "upper_mark_eV": -10.5}, "C 2p": {"electrons_per_atom": 2.0, "centre_eV": -4.34, "lower_mark_eV": -4.6, "upper_mark_eV": -4.0}, "N 2p": {"electrons_per_atom": 4.2, "centre_eV": -2.63, "lower_mark_eV": -5.4, "upper_mark_eV": -0.2}}, "shares_within_0.3_eV_of_the_valence_band_top_percent": {"N 2p": 91, "Ba 5d": 4, "the rest": 4}, "shares_within_0.3_eV_of_the_conduction_band_bottom_percent": {"Ba 5d": 31, "N 2p": 1, "the rest": 68}, "shares_of_the_highest_filled_state_percent": {"N 2p": 96, "the rest": 4}, "shares_of_the_lowest_empty_state_percent": {"Ba 5d": 30, "the rest": 70}}, "structure": {"cell": {"a": 4.304, "c": 15.31}, "sites": [["Ba", "3a", 0, 0, 0], ["C", "3b", 0, 0, 0.5], ["N", "6c", 0, 0, 0.4195]], "relaxed_in": "r²SCAN", "starting_structure": "a calculated one from the Materials Project"}, "ground_state": {"method": "r²SCAN", "program": "our DFT code", "energy_above_hull_meV_per_atom": 10, "magnetic_order": "none"}, "notes_on_the_results": {"notes": ["The highest energy at which Ba 5p holds most of the states is −11.24 eV, and the next band begins 5.45 eV above that.", "The rest of the states lies in shells that aren't named, such as most elements' outer s, or in no orbital, as between the atoms. At the conduction-band bottom it is so large that the named shells are a poor description. Most metals' empty p shells aren't projected on, so their neighbours' counts and shares take in part of that weight.", "The remaining notes are on the crystal's structure and ground state.", "The crystal lies 10 meV per atom above another structure of this formula, one from our own calculations in space group I4/mcm."]}, "run_times": {"this_property": ["Our DFT code, r²SCAN single point with density of states, 2 runs (4 atoms, 7×7×7 k-mesh, 15×15×15 k-mesh for the density of states): 13 to 14 s each on 4 vCPUs (AMD EPYC).", "Of these, the runs added for the analysis of the shells (methods run: r²SCAN) used 52 vCPU-seconds.", "Of these, the runs added for the analysis of the band edges (methods run: r²SCAN) used 56 vCPU-seconds.", "A calculation may also rest on runs that weren't added for it."]}}